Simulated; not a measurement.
{"formula": "Ca2Cu2Zn3", "space_group": "C2/m", "property": "Bader charges", "method": {"name": "r²SCAN, with Bader's analysis of the density", "program": "our DFT code", "known_error": "In our tests on over 100 crystals, our DFT code's and VASP's mean charges of an element differed by 0.01 e in the median, and by about 0.3 e at most, in perchlorates, where our DFT code's match a calculation with all the electrons."}, "notes": ["Sites are numbered by element in the order of the structure's list, and are given only where an element's atoms differ by 0.05 e or more.", "A Bader charge is not an oxidation state: in a salt it's usually smaller, and in an alloy it also counts how the atoms share the space.", "Our own script averages the atoms' charges, and gives any maximum of the density on a bond between two like atoms of a non-metal or metalloid to those atoms.", "Electrons between the atoms, as in an electride, count as an atom's unless the density has a maximum there."], "values": {"mean_charges_e": {"Ca": 1.33, "Cu": -0.74, "Zn": -0.4}, "charges_of_unlike_sites_e": {"Zn1": -0.33, "Zn2": -0.43}, "mean_basin_volumes_Å3": {"Ca": 15.0, "Cu": 19.9, "Zn": 20.7}}, "structure": {"cell": {"a": 10.375, "b": 4.071, "c": 7.106, "beta": 118.39}, "sites": [["Ca", "4i", 0.3638, 0, 0.236], ["Cu", "4i", 0.3723, 0, 0.8039], ["Zn", "2a", 0, 0, 0], ["Zn", "4i", 0.1534, 0, 0.4303]], "relaxed_in": "r²SCAN", "starting_structure": "a calculated one from the Alexandria database"}, "ground_state": {"method": "r²SCAN", "program": "our DFT code", "energy_above_hull_meV_per_atom": 13, "magnetic_order": "none"}, "run_times": {"this_property": ["Our DFT code, r²SCAN single point with Bader charges (7 atoms, 672 k-points): 13 s on 16 vCPUs (AMD EPYC)."]}}